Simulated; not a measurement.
{"formula": "Ta3W5", "space_group": "P4/mmm", "property": "relaxed structure and formation energy", "method": {"name": "r²SCAN", "program": "dft", "known_error": "On alloys and other crystals with few anions or none in our tests, it missed measured formation enthalpies by 0.05 eV per atom and volumes by 1.5% on average. Its competing phases and elements may have used one too. Put on one zero, their energies agreed within 0.13 meV per atom in nine of ten, but about one magnetic run in fifty ended in another state."}, "notes": ["A learned potential took the relaxation's first steps, and DFT finished it. No distortion of lower symmetry was looked for, except any that an order of spins or orbitals brings, so the crystal may be unstable against one.", "The values with spin–orbit coupling rest on a further run, with no atom moved. All the others leave it out.", "The hull is built from a list of measured and predicted phases of these elements, in the same method. Most of those were relaxed by a learned potential and then loosely by DFT, which in a few left the potential's cell as it was.", "In our tests the cohesive energies of 22 transition metals missed by 0.4 eV per atom on average, and a compound carries its elements' errors in proportion.", "The states at the Fermi level are averaged over about 0.1 eV.", "A label such as Ta1 counts that element's sites, in the structure's order.", "The formation energy is relative to bcc Ta and bcc W."], "values": {"formation_energy_eV_per_atom": -0.118, "energy_above_hull_meV_per_atom": 0, "cohesive_energy_eV_per_atom": 8.08, "band_gap_eV": 0.0, "states_at_fermi_level_per_eV_per_atom": 0.42, "unenhanced_sommerfeld_coefficient_mJ_per_K2_per_mol_of_atoms": 1.0, "density_g_per_cm3": 18.31, "volume_Å3_per_atom": 16.57, "magnetic_order": "none", "formation_energy_with_spin_orbit_eV_per_atom": -0.115, "band_gap_with_spin_orbit_eV": 0.0, "states_at_fermi_level_with_spin_orbit_per_eV_per_atom": 0.44, "dimensions_of_bonding": 3, "is_polar": false, "nearest_neighbours_Å": {"W–W": 2.73, "Ta–W": 2.78}, "neighbours": {"Ta1": "10 W (8 at 2.80 and 2 at 3.17 Å) and 4 Ta at 3.20 Å", "Ta2": "9 W (4 at 2.78, 4 at 2.82 and 1 at 3.19 Å) and 5 Ta (4 at 3.20 and 1 at 3.22 Å)", "W1": "8 Ta at 2.78 Å and 6 W (4 at 3.20 and 2 at 3.28 Å)", "W2": "9 W (4 at 2.73, 4 at 3.20 and 1 at 3.28 Å) and 5 Ta (4 at 2.82 and 1 at 3.17 Å)", "W3": "9 W (4 at 2.73, 4 at 3.20 and 1 at 3.30 Å) and 5 Ta (4 at 2.80 and 1 at 3.19 Å)"}, "lowest_mixture_of_other_formulas": [{"formula": "Ta2W3", "space_group": "I4/mmm", "share_of_atoms": 0.625, "formation_energy_eV_per_atom": -0.117, "structure_is_from": "our own calculations"}, {"formula": "TaW2", "space_group": "I4/mmm", "share_of_atoms": 0.375, "formation_energy_eV_per_atom": -0.119, "structure_is_from": "OQMD"}], "energy_above_that_mixture_meV_per_atom": 0}, "structure": {"cell": {"a": 3.205, "c": 12.91}, "sites": [["Ta", "1a", 0, 0, 0], ["Ta", "2h", 0.5, 0.5, 0.3752], ["W", "1b", 0, 0, 0.5], ["W", "2g", 0, 0, 0.2457], ["W", "2h", 0.5, 0.5, 0.1279]], "relaxed_in": "r²SCAN", "before_relaxation": {"source": "a guess, made by putting other elements into another crystal's structure, and relaxing or resizing it with learned potentials", "space_group": "P4/mmm", "cell": {"a": 3.213, "c": 12.869}, "sites": [["Ta", "1a", 0, 0, 0], ["Ta", "2h", 0.5, 0.5, 0.3743], ["W", "1b", 0, 0, 0.5], ["W", "2g", 0, 0, 0.2468], ["W", "2h", 0.5, 0.5, 0.1271]]}}, "notes_on_the_results": {"notes": ["Another structure of this formula, one from Alexandria in space group Im-3m, lies 17 meV per atom above the crystal.", "The relaxed crystal is itself among the listed phases, one built by analogy with a form of Ta₃Nb₅.", "No lower state came from starting with parallel or opposed spins."]}, "run_times": {"relaxation_and_ground_state": ["The learned potential PET-MAD, first guess at the structure, which DFT may not use (8 atoms): 9 s on 4 vCPUs (Intel Xeon).", "r²SCAN single point, 9 runs: from 8 s (8 atoms, 64 k-points, spin-polarised) to 28 s (16 atoms, 128 k-points, spin-polarised, light settings) on 4 vCPUs (AMD EPYC), summing to 2.5 min.", "r²SCAN single point (16 atoms, 128 k-points, spin-polarised, light settings): 11 s on 16 vCPUs (AMD EPYC).", "r²SCAN relaxation (8 atoms, 256 k-points, 5 steps): 15 s on 4 vCPUs (Intel Xeon).", "r²SCAN relaxation (8 atoms, 676 k-points, 5 steps): 13 s on 16 vCPUs (AMD EPYC).", "r²SCAN single point with band energies (8 atoms, 324 k-points, bands at 175 k-points): 19 s on 4 vCPUs (Intel Xeon).", "r²SCAN single point with density of states (8 atoms, 243 k-points, 1,944-point k-mesh for the density of states): 16 s on 4 vCPUs (AMD EPYC).", "r²SCAN+SOC single point with density of states (8 atoms, 243 k-points, 1,944-point k-mesh for the density of states): 23 s on 16 vCPUs (AMD EPYC).", "Together these used 26 vCPU-minutes."]}}